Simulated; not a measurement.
{"formula": "CaMgCdF6", "space_group": "P4_2nm", "property": "spin–orbit splittings at the band edges", "method": {"name": "r²SCAN with spin–orbit coupling", "program": "dft", "known_error": "In our tests on 11 semiconductors with no atom heavier than tellurium, r²SCAN's split-off energies were typically 5% under the measured ones (in Carrier and Wei, arXiv:cond-mat/0403409), while its gaps are usually too narrow, and its spin splittings have had only one test against measurement (Sakano et al., arXiv:1205.3005)."}, "notes": ["The bands, and so the gap, were made self-consistent with spin–orbit coupling, with no atom moved.", "Coordinates of k are in the reciprocal axes of the conventional cell.", "The remaining notes are on the crystal's structure and ground state.", "The gap of a halide in r²SCAN is typically 25 to 35% too narrow, by our tests."], "structure": {"cell": {"a": 4.977, "c": 10.057}, "sites": [["Ca", "2a", 0, 0, 0], ["Mg", "2a", 0, 0, 0.3342], ["Cd", "2a", 0, 0, 0.6686], ["F", "4c", 0.1845, 0.1845, 0.4859], ["F", "4c", 0.1867, 0.1867, 0.1834], ["F", "4c", 0.2157, 0.2157, 0.8334]], "relaxed_in": "r²SCAN", "starting_structure": "a calculated one from the Alexandria database"}, "values": {"r²SCAN_gap_without_the_coupling_eV": 5.72, "r²SCAN_gap_with_the_coupling_eV": 5.71, "valence_top_at": "near k = (0.5, 0.02, 0.5)", "conduction_bottom_at": "Γ", "valence_spin_splitting_meV": 6, "valence_spin_splitting_coefficient_α_eV_Å": 0.11, "conduction_spin_splitting_meV": 0, "conduction_spin_splitting_coefficient_α_eV_Å": "under 0.05"}, "ground_state": {"method": "r²SCAN", "program": "dft", "energy_above_hull_meV_per_atom": 56, "magnetic_order": "none"}, "notes_on_the_results": {"notes": ["Without the coupling, neither edge is a threefold level that lies clear of the other bands, so no split-off energy is given.", "Spins at the valence edge: the band's two branches lie 6.0 meV apart. The edge lies 0.026 Å⁻¹ from R, where time reversal makes them meet, and 1.4 meV higher than the band there. Near R they part by 2αk, with a linear coefficient α of 0.11 eV Å along [0 1 0] and next to nothing across it. The spins keep mostly to one axis, along [1 0 0]. Their component along it makes up 100% of their squared length, with each direction of k weighted by its splitting squared. The points that are equivalent to it, or nearly, have other axes, and over them all the share is 50%. Rashba's pattern makes up 50% of the spins' squared length, with the same weights.", "Spins at the conduction edge: the band's two branches lie within 1 meV of each other. Near Γ they have no splitting that is linear in k, or one with a coefficient under 0.05 eV Å."]}, "run_times": {"this_property": ["r²SCAN+SOC single point with band energies (18 atoms, 75 k-points, with a search for the band edges over many further k-points): 77 s on 16 vCPUs (Intel Xeon)."]}}